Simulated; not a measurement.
{"formula": "CsGaH4", "space_group": "P4_2/nmc", "property": "effective masses", "method": {"name": "r²SCAN without spin–orbit coupling or phonons, as the bare bands' conductivity masses, averaged over each edge's carriers at 300 K", "program": "The DFT code and BoltzTraP2 26.3.1", "known_error": "In our tests against HSE06 with spin–orbit coupling, r²SCAN's mean masses were 8% off for the electrons of 12 semiconductors and 13% off for the holes of nine, which were mostly too light."}, "notes": ["A carrier's mass is the harmonic mean over directions.", "The distance to the next band is the least at one k-point, among the states within 0.1 eV of the edge.", "Spin–orbit coupling splits a degenerate valence top, and can make the holes' density-of-states mass lighter.", "Coordinates of k are in the reciprocal axes of the conventional cell.", "The remaining notes are on the crystal's structure and ground state.", "The gap in r²SCAN is typically 20 to 30% too narrow, by our tests."], "structure": {"origin_choice": 2, "cell": {"a": 5.567, "c": 7.794}, "sites": [["Cs", "2a", 0.75, 0.25, 0.75], ["Ga", "2b", 0.75, 0.25, 0.25], ["H", "8g", 0.25, 0.5173, 0.6324]], "relaxed_in": "r²SCAN", "starting_structure": "a calculated one from the Materials Project"}, "values": {"electron_mass_mₑ": 0.52, "electron_masses_by_direction_mₑ": {"in the ab plane": 0.47, "along c": 0.63}, "electron_density_of_states_mass_mₑ": 0.85, "effective_density_of_conduction_states_at_300_K_per_cm3": 2e+19, "conduction_bottom_at": "near k = (0, 0, 0.31)", "distance_to_the_next_conduction_band_eV": 0.12, "hole_mass_mₑ": 2.8, "hole_masses_by_direction_mₑ": {"in the ab plane": 2.0, "along c": 18}, "hole_density_of_states_mass_mₑ": 6.8, "effective_density_of_valence_states_at_300_K_per_cm3": 4.5e+20, "valence_top_at": "Γ", "distance_to_the_next_valence_band_eV": 0.0}, "ground_state": {"method": "r²SCAN", "program": "dft", "energy_above_hull_meV_per_atom": 0, "magnetic_order": "none"}, "notes_on_the_results": {"notes": ["Two bands meet at the valence top, to within 5 meV."]}, "run_times": {"this_property": ["r²SCAN single point with band energies, 2 runs (12 atoms, 36 k-points): 7 s (bands at 1 k-point) and 10 s (bands at 32 k-points) on 4 vCPUs (Intel Xeon).", "r²SCAN single point with band energies, 5 runs (12 atoms, 36 k-points): from 5 s (bands at 165 k-points) to 10 s (bands at 320 k-points) on 16 vCPUs (Intel Xeon), summing to 36 s.", "BoltzTraP2, band interpolation and Boltzmann transport (12 atoms, 7 bands, 556 irreducible k-points): 16 s on 4 vCPUs (AMD EPYC).", "Together these used 12 vCPU-minutes."]}}